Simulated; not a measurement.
{"formula": "Li3GaRh2O6", "space_group": "C2/m", "property": "effective masses", "method": {"name": "r²SCAN without spin–orbit coupling or phonons, as the bare bands' conductivity masses, averaged over each edge's carriers at 300 K", "program": "The DFT code and BoltzTraP2 26.3.1"}, "notes": ["A carrier's mass is the harmonic mean over directions.", "The distance to the next band is the least at one k-point, among the states within 0.1 eV of the edge.", "Coordinates of k are in the reciprocal axes of the conventional cell.", "The remaining notes are on the crystal's structure and ground state.", "In our tests on compounds of Rh, Ir, Pd, Pt or Au with oxygen or a halogen, the gap in r²SCAN was typically 30 to 50% narrower than HSE06's, which may itself be too wide."], "caution": "Some of these results are doubtful; see the notes after them.", "values": {"electron_mass_mₑ": 2.9, "electron_masses_by_direction_mₑ": {"at 16° from [101]": 2.2, "along b": 3.3, "at 14° from [10−1]": 3.6}, "electron_density_of_states_mass_mₑ": 5.0, "effective_density_of_conduction_states_at_300_K_per_cm3": 2.8e+20, "conduction_bottom_at": "near k = (0.17, 0.98, 0.36)", "distance_to_the_next_conduction_band_eV": 0.26, "hole_mass_mₑ": 4.7, "hole_masses_by_direction_mₑ": {"at 4° from a": 3.0, "along b": 3.9, "at 4° from the normal to the ab plane": 18}, "hole_density_of_states_mass_mₑ": 16, "effective_density_of_valence_states_at_300_K_per_cm3": 1.5e+21, "valence_top_at": "zone-boundary point k = (0, 1, 0.5)", "distance_to_the_next_valence_band_eV": 0.02}, "structure": {"cell": {"a": 5.188, "b": 8.992, "c": 5.044, "beta": 110}, "sites": [["Li", "2a", 0, 0, 0], ["Li", "4g", 0, 0.3274, 0], ["Ga", "2d", 0, 0.5, 0.5], ["Rh", "4h", 0, 0.1666, 0.5], ["O", "4i", 0.2491, 0, 0.727], ["O", "8j", 0.2393, 0.3368, 0.7287]], "relaxed_in": "r²SCAN", "starting_structure": "a calculated one from the Alexandria database"}, "ground_state": {"method": "r²SCAN", "program": "dft", "energy_above_hull_meV_per_atom": 3, "magnetic_order": "none"}, "notes_on_the_results": {"notes": ["The gap of these bands, 2.21 eV, is well under HSE06's with spin–orbit coupling, 3.83, but HSE06 can overstate the gaps of such compounds, so either may be the nearer."], "on_the_method": {"known_error": "We have no test on bands as narrow as its holes', whose masses depend strongly on the functional, and whose real carriers often hop as small polarons."}}, "run_times": {"this_property": ["r²SCAN single point with band energies, 4 runs (12 atoms, 100 k-points): from 7 s (bands at 292 k-points) to 13 s (bands at 320 k-points) on 16 vCPUs (Intel Xeon), summing to 38 s.", "r²SCAN single point with band energies, 2 runs (12 atoms, 100 k-points): 9 s (bands at 2 k-points) and 13 s (bands at 45 k-points) on 4 vCPUs (Intel Xeon).", "BoltzTraP2, band interpolation and Boltzmann transport (12 atoms, 6 bands, 451 irreducible k-points): 13 s on 4 vCPUs (AMD EPYC).", "Together these used 12 vCPU-minutes."]}}